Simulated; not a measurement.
{"formula": "LaZnSn", "space_group": "P6_3/mmc", "property": "electric field gradients and quadrupole couplings", "method": {"name": "r²SCAN", "program": "dft", "known_error": "In our tests on 74 crystals, 83 quadrupole couplings of various elements lay typically 10% from the measured ones, and within 25% four times in five, though small ones can be far off."}, "notes": ["The gradients are for atoms at rest. Vzz is the tensor's principal value of largest size. A coupling is the size of eQVzz/h, for the isotope's tabulated quadrupole moment Q (Stone, IAEA, INDC(NDS)-0833, 2021). A site's number counts its element's sites in the structure's order.", "Spin–orbit coupling is left out, which can move the gradients at and beside Sn. In our tests it moved some heavy elements' by next to nothing, and Bi's in Bi₂Se₃ by over half."], "caution": "Some of these results are doubtful; see the notes after them.", "values": {"sites": {"La1": {"Vzz_1e21_V_per_m2": 0.88, "asymmetry": 0.0, "Vzz_axis": "along c", "isotope": "139La", "quadrupole_coupling_size_MHz": 4.39, "highest_NQR_line_MHz": 0.941}, "La2": {"Vzz_1e21_V_per_m2": 2.96, "asymmetry": 0.0, "Vzz_axis": "along c", "isotope": "139La", "quadrupole_coupling_size_MHz": 14.7, "highest_NQR_line_MHz": 3.16}, "Zn": {"Vzz_1e21_V_per_m2": 2.03, "asymmetry": 0.0, "isotope": "67Zn", "quadrupole_coupling_size_MHz": 5.98, "highest_NQR_line_MHz": 1.79}, "Sn": {"Vzz_1e21_V_per_m2": -6.83, "asymmetry": 0.0}}}, "structure": {"cell": {"a": 4.581, "c": 17.359}, "sites": [["La", "2a", 0, 0, 0], ["La", "2b", 0, 0, 0.25], ["Zn", "4f", "1/3", "2/3", 0.1557], ["Sn", "4f", "1/3", "2/3", 0.617]], "relaxed_in": "r²SCAN", "starting_structure": "a calculated one from the Materials Project"}, "ground_state": {"method": "r²SCAN", "program": "dft", "energy_above_hull_meV_per_atom": 0, "magnetic_order": "none"}, "notes_on_the_results": {"notes": ["At Zn and Sn, a coarser mesh of k-points may change the gradient by up to a quarter, or by 0.04 × 10²¹ V/m² where it is small."]}, "run_times": {"this_property": ["r²SCAN single point with electric field gradients (12 atoms, 784 k-points): 10 s on 16 vCPUs (AMD EPYC).", "r²SCAN single point with electric field gradients (12 atoms, 363 k-points): 19 s on 4 vCPUs (AMD EPYC).", "Together these used 3.9 vCPU-minutes."]}}